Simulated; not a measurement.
{"formula": "BaLaMnSe4", "space_group": "Cmcm", "property": "band gap", "method": {"name": "HSE06, without phonons or spin–orbit coupling", "program": "dft", "known_error": "In our tests HSE06 and r²SCAN disagreed on which magnets are half-metals, as on Co₂MnSi and Co₂FeSi, and we have no test of one spin's gap against measurement."}, "notes": ["HSE06 exaggerates a metal's splitting of the spins, and can make a half-metal of one that really has no such gap, or no moments.", "The calculation keeps the crystal's symmetry, so it could miss a gap that needs orbitals or charges to order, or atoms to pair.", "The remaining notes are on the crystal's structure and ground state.", "Without a U, r²SCAN+rVV10 can turn an insulating sulfide or selenide with moments into a metal, as r²SCAN did GaV₄S₈ in our tests, though most such metals had no gap in HSE06 either.", "r²SCAN+rVV10 can give a metal moments that are too large, or that the real one lacks, and can choose the wrong order."], "structure": {"cell": {"a": 6.85, "b": 15.811, "c": 6.919}, "sites": [["Ba", "4c", 0, 0.1076, 0.25], ["La", "4c", 0, 0.3828, 0.25], ["Mn", "4c", 0, 0.752, 0.25], ["Se", "4c", 0, 0.571, 0.25], ["Se", "4c", 0, 0.9118, 0.25], ["Se", "8d", 0.25, 0.25, 0]], "relaxed_in": "r²SCAN+rVV10", "starting_structure": "a calculated one from the Alexandria database"}, "values": {"band_gap_eV": 0.0, "gap_of_one_spin_eV": 1.67}, "ground_state": {"method": "r²SCAN+rVV10", "program": "dft", "energy_above_hull_meV_per_atom": 112, "band_gap_eV": 0.0, "magnetic_order": "ferromagnetic"}, "notes_on_the_results": {"notes": ["The valence and conduction bands overlap, by at least 0.47 eV.", "It is a half-metal in HSE06: the minority spin has a gap of 1.67 eV, with the Fermi level about 0.5 eV above the gap's lower edge.", "In r²SCAN+rVV10 it is a half-metal too."]}, "run_times": {"this_property": ["HSE06 single point with band energies (14 atoms, 48 k-points, bands at 9 k-points, spin-polarised): 1.7 min on 16 vCPUs (AMD EPYC).", "HSE06 single point with band energies (14 atoms, 48 k-points, bands at 9 k-points, spin-polarised): 78 s on 32 vCPUs (AMD EPYC).", "PBEsol+U single point, 2 runs (14 atoms, 15 k-points, spin-polarised): 11 to 13 s each on 4 vCPUs (AMD EPYC).", "PBEsol+U search for the lowest filling of the orbitals (14 atoms, 15 k-points, spin-polarised, light settings): 18 s on 4 vCPUs (AMD EPYC).", "Together these used 72 vCPU-minutes."]}}